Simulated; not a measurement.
{"formula": "InP", "space_group": "F-43m", "property": "sound speeds, the Debye temperature, and rough estimates of the thermal conductivity", "method": {"name": "Christoffel's equation for sound, starting from the crystal as relaxed in LDA", "program": "dft", "run_in": "LDA", "by_quantity": ["Debye temperature, longitudinal speed of sound, transverse speed of sound: LDA, from the elastic constants"], "in_general": "The elastic constants, from strained cells in the ground state's own method, give the speeds and the Debye temperature. Cahill's model gives the conductivity of a glass, and Slack's formula a rough one for the crystal, with no scattering calculated and the anharmonicity guessed from Poisson's ratio. In our test on 51 measured crystals, with r²SCAN's elastic constants, Slack's was typically off by a factor of 2.6, either way. The ground state's own program gives the stresses. Our own scripts fit the elastic constants to them, and apply the published formulas."}, "structure": {"cell": {"a": 5.826}, "sites": [["In", "4a", 0, 0, 0], ["P", "4c", 0.25, 0.25, 0.25]], "relaxed_in": "LDA", "starting_structure": "a measured one from the Crystallography Open Database"}, "values": {"longitudinal_sound_speed_of_a_polycrystal_in_km/s": 4.88, "shear_sound_speed_of_a_polycrystal_in_km/s": 2.63, "Debye_mean_of_the_sound_speeds_in_km/s": 2.91, "highest_sound_speed_in_any_direction_in_km/s": 5.19, "lowest_sound_speed_in_any_direction_in_km/s": 2.12, "acoustic_impedance_of_a_polycrystal_in_MRayl": 23.9, "Debye_temperature_from_the_elastic_constants_in_K": 297, "least_lattice_thermal_conductivity_at_300_K_by_Cahill's_model_in_W/(m_K)": 0.62, "lattice_thermal_conductivity_at_300_K_by_Slack's_formula_in_W/(m_K)": 12.1}, "notes_on_the_results": {"notes": ["Sound, from the elastic constants by the DFT code's LDA: in a polycrystal 4.88 km/s lengthwise and 2.63 in shear, from a bulk modulus of 71.3 GPa, a shear modulus of 33.9 GPa and a density of 4.90 g/cm³. Its acoustic impedance is 23.9 MRayl.", "The three waves' speeds in km/s are 4.53, 3.04 and 3.04 along a. Over all directions they range from 2.12 to 5.19.", "Debye temperature: 297 K, from a mean speed of 2.91 km/s, which is over the single crystal's directions and weights the slowest waves most.", "Cahill's model gives 0.62 W/(m K) at 300 K for the conductivity that its lattice would have as a glass, which is roughly the least that it could have.", "Slack's formula gives 12 W/(m K) at 300 K, for 2 atoms in the primitive cell and a Grüneisen parameter of 1.74, which is only guessed from Poisson's ratio, 0.29. No scattering of phonons was calculated."]}, "run_times": {"this_calculation": ["LDA relaxation in a fixed cell for the elastic constants, 2 runs (2 atoms, 1,024 k-points, 3 steps): 7 to 10 s each on 4 vCPUs (Intel Xeon)."]}}